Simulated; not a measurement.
{"material": "amorphous SiO₂/largely crystalline HfO₂ with an oxide layer of 75% Zr and 25% Al", "family": "dipole layers between amorphous silica and largely crystalline hafnia", "design": {"dopant": "Zr", "codopant": "Al", "share": 25}, "added_cations_1e14_per_cm2": {"Al": 1.81, "Zr": 5.44}, "method": "Learned potentials made this structure. NEP89 quenched the two films, and PET-MAD relaxed them, and then, with every mass set to 25 u, melted the middle of the stack at 5000 K, held it at 3200 K for 4.5 ps, cooled it to 1400 K in 9 ps and then to 100 K, and relaxed it. r²SCAN at 500 eV (PAW, Γ point, dipole correction) then relaxed it for up to 12 steps, towards 0.12 eV/Å. Atoms tagged 0 stayed where the potentials put them, and those tagged 2 moved as one body. The undoped stacks' and crystalline oxides' values were calculated beforehand in the DFT code, with the same PAW files. A threshold shift is the vacuum step of a blank, which is the same stack with a layer of HfO₂, less this stack's.", "check_against_measurements": "This method missed its check: for six elements, differences between mean shifts were 0.32 V off, where 0.25 was allowed and predicting no change gives 0.44. That supports a large change's direction, and not its size. The other quantities are unchecked. Measured with Al alone, in other stacks: +40 mV for each 10¹⁴/cm² (Suarez-Segovia et al., IEEE Electron Device Letters), and +0.12 V for 0.56 nm of its oxide (Zheng et al., IEEE Transactions on Electron Devices, 2022). No measured shift was compared for Zr.", "limits": "There is no silicon channel, gate metal or fixed charge, and the layer was put at the interface by hand. The potentials have no explicit long-range electrostatics. PET-MAD's energies favour large dipoles more than r²SCAN's do, so it probably exaggerates differences between layers. The slab's free faces can set its gap. The melt's height is fixed by an assumed volume for each oxide, which the added thickness mostly repeats.", "note": "This is one small glass. Its step scatters from glass to glass by 0.6 to 1.2 V, depending on the layer, so only the mean of many is a prediction. A state's shares are as the DFT code divides it among the atoms, and another division would give other shares.", "zero_of_the_shifts": "The blank only adds HfO₂ to HfO₂, which should shift nothing, yet its vacuum step lies 0.26 ± 0.05 V from that of the stack with no layer, for an unknown cause. So the zero of these shifts is unsure by about that much, and those from the blank were mostly more negative than the measured ones. This layer's mean shift is negative from the blank and positive from the stack with no layer, so the calculation doesn't show which way it moves a threshold.", "threshold_shift_of_all_cells_V": {"mean": -0.049, "standard_error": 0.066, "cells": 128, "mean_from_the_stack_with_no_layer": 0.216}, "r2SCAN": {"vacuum_step_hafnia_less_silica_eV": -0.635, "slab_gap_eV": 3.846, "highest_filled_state_shares": {"O": 0.94, "Si": 0.0, "Hf": 0.05, "Zr": 0.01, "Al": 0.0}, "lowest_empty_state_shares": {"O": 0.35, "Si": 0.01, "Hf": 0.09, "Zr": 0.55, "Al": 0.0}, "threshold_shift_V": -1.187, "largest_force_left_eV_per_angstrom": 0.092, "dopants": {"Al": {"effective_coordination_number": 4.4, "oxygen_bond_angstrom": 1.823, "share_of_its_oxygens_on_Si": 0.11, "share_of_its_oxygens_on_Hf": 0.78}, "Zr": {"effective_coordination_number": 5.05, "oxygen_bond_angstrom": 2.077, "share_of_its_oxygens_on_Si": 0.46, "share_of_its_oxygens_on_Hf": 0.42}}, "Si_O_Si_bridges": 41, "oxygens_on_one_Si": 14, "O_O_bonds": 0}, "structure_from_the_learned_potentials": {"cell_angstrom": [10.5, 10.5, 29.0], "elements": "O O Si O O O O O O Si Si Si Si O O Si O Si O O O Si Si O O Si O O Si O O O O Si O Si Si O O Si O O O O O O O O Si O O O Si O O O O Si Si Si Si O Si Si O O O O O Si O O Hf O O Hf O Hf Hf O O O Hf Hf O O Hf O Hf O Hf O O O Hf O Hf O O O O O Hf O O O O O O O O O O O O O O O O Hf O O Hf Hf O O O Hf O O Hf Hf O O O Hf O O Hf Hf O Hf Hf Hf O Zr O O O O Al O Zr O Al O O O Zr O O Zr O Zr O O Zr", "tags": "11001001010010001110111011101010100111100110100101100101011000010011101021212121212121112222221211111221222211121111211111121122221122221221212211111111111111111111111", "positions_angstrom": [[1.789, 4.627, 11.849], [4.551, 8.684, 9.945], [0.344, 5.976, 6.266], [9.718, 9.804, 5.454], [3.871, 4.44, 10.334], [4.152, 6.838, 7.952], [7.251, 0.693, 5.338], [7.416, 4.917, 11.684], [0.529, 8.757, 7.573], [5.507, 1.159, 11.711], [0.458, 9.596, 8.945], [3.5, 6.407, 6.526], [3.581, 6.37, 14.225], [6.832, 5.11, 6.816], [0.654, 3.058, 7.997], [5.507, 4.121, 6.684], [6.934, 10.043, 9.826], [9.648, 8.466, 11.368], [7.848, 5.726, 9.191], [6.113, 8.684, 7.958], [2.932, 2.307, 8.833], [4.242, 3.091, 9.443], [7.662, 6.22, 10.749], [4.323, 5.068, 6.069], [2.759, 9.425, 12.342], [2.082, 8.404, 11.282], [4.403, 7.703, 14.666], [5.189, 3.599, 8.192], [1.342, 2.036, 8.994], [5.562, 2.706, 5.812], [4.276, 2.214, 15.548], [8.28, 10.356, 7.542], [6.951, 1.831, 11.879], [6.818, 10.139, 8.225], [4.544, 0.043, 5.422], [3.163, 5.442, 11.434], [5.394, 1.65, 14.493], [9.08, 1.454, 13.724], [9.702, 9.144, 9.885], [5.759, 1.071, 5.976], [3.595, 9.379, 7.573], [6.603, 7.498, 10.894], [4.851, 1.929, 10.428], [9.48, 6.137, 7.195], [1.655, 1.61, 15.532], [8.721, 3.647, 7.546], [3.735, 7.748, 5.564], [1.748, 9.174, 9.875], [0.486, 8.895, 5.939], [0.944, 2.385, 10.509], [9.003, 6.963, 11.334], [1.92, 6.02, 6.743], [4.563, 8.34, 8.377], [0.5, 10.232, 13.893], [1.916, 9.595, 5.494], [4.046, 5.731, 12.758], [0.292, 7.362, 5.369], [5.982, 8.988, 10.678], [9.37, 10.324, 13.766], [8.717, 0.44, 6.07], [3.476, 9.358, 5.944], [0.119, 4.393, 5.787], [10.071, 3.192, 6.781], [1.031, 3.179, 11.896], [9.642, 1.796, 6.069], [0.574, 0.648, 8.569], [5.59, 10.021, 11.852], [8.942, 9.507, 12.389], [4.556, 1.424, 13.064], [8.234, 5.179, 7.683], [9.526, 6.872, 15.321], [5.866, 0.78, 7.572], [6.659, 5.883, 22.135], [5.923, 0.212, 15.011], [4.91, 6.996, 21.844], [8.299, 4.236, 16.28], [6.657, 4.51, 23.607], [4.71, 4.017, 19.64], [1.411, 3.219, 23.235], [4.975, 10.484, 17.722], [3.161, 4.51, 23.606], [6.536, 0.308, 19.983], [8.41, 8.469, 23.231], [5.02, 9.121, 15.91], [1.412, 9.724, 21.648], [1.327, 0.136, 17.849], [8.356, 4.336, 19.637], [10.162, 8.306, 19.879], [3.158, 5.883, 22.132], [3.159, 9.76, 23.607], [10.16, 0.636, 22.131], [10.16, 4.512, 23.608], [3.16, 2.069, 23.662], [6.66, 7.319, 23.66], [4.788, 9.392, 19.541], [1.411, 4.474, 21.651], [1.493, 9.48, 19.548], [10.125, 5.585, 20.053], [3.084, 3.097, 20.095], [4.778, 5.223, 17.99], [8.82, 5.358, 17.89], [8.408, 4.474, 21.652], [8.41, 3.219, 23.234], [10.208, 0.355, 19.926], [10.16, 2.071, 23.659], [3.159, 7.319, 23.657], [4.91, 1.748, 21.844], [10.16, 7.322, 23.659], [9.656, 2.624, 16.497], [3.174, 8.229, 19.934], [6.969, 2.887, 16.882], [8.408, 9.724, 21.647], [8.342, 0.576, 18.097], [6.386, 2.942, 14.282], [8.794, 4.318, 14.398], [9.984, 3.077, 19.408], [8.409, 6.998, 21.843], [3.262, 5.628, 20.004], [6.734, 5.676, 19.822], [6.446, 1.474, 18.271], [4.469, 7.783, 17.825], [6.716, 3.044, 19.575], [10.326, 1.523, 18.144], [6.659, 0.633, 22.134], [1.634, 2.159, 13.011], [3.204, 0.242, 19.891], [10.159, 9.762, 23.6], [1.411, 8.469, 23.231], [4.909, 9.721, 21.65], [1.411, 1.751, 21.844], [8.454, 9.471, 19.432], [1.456, 4.072, 19.521], [4.911, 4.472, 21.649], [6.66, 2.069, 23.66], [6.66, 9.76, 23.606], [4.91, 8.467, 23.233], [4.582, 2.619, 17.982], [8.409, 1.75, 21.843], [3.159, 0.633, 22.135], [10.373, 6.874, 18.451], [1.409, 6.999, 21.842], [6.246, 6.746, 17.969], [10.159, 5.884, 22.135], [4.911, 3.218, 23.233], [3.885, 5.179, 15.284], [2.953, 1.296, 17.12], [9.008, 8.259, 17.702], [1.615, 2.636, 18.004], [3.258, 10.16, 15.571], [6.652, 5.425, 16.315], [2.936, 6.88, 18.686], [1.549, 7.973, 18.124], [5.095, 4.038, 16.32], [6.757, 8.083, 16.395], [8.511, 8.212, 15.992], [1.982, 6.722, 14.094], [2.72, 6.927, 10.922], [8.718, 9.611, 15.027], [7.924, 3.28, 12.807], [1.559, 5.576, 18.194], [10.078, 3.603, 12.474], [0.173, 5.932, 14.015], [6.686, 8.347, 19.268], [2.364, 0.272, 13.831], [0.608, 8.04, 11.939], [0.851, 4.454, 14.982], [0.171, 2.618, 14.674]]}, "structure_after_r2SCAN": {"cell_angstrom": [10.5, 10.5, 29.0], "elements": "O O Si O O O O O O Si Si Si Si O O Si O Si O O O Si Si O O Si O O Si O O O O Si O Si Si O O Si O O O O O O O O Si O O O Si O O O O Si Si Si Si O Si Si O O O O O Si O O Hf O O Hf O Hf Hf O O O Hf Hf O O Hf O Hf O Hf O O O Hf O Hf O O O O O Hf O O O O O O O O O O O O O O O O Hf O O Hf Hf O O O Hf O O Hf Hf O O O Hf O O Hf Hf O Hf Hf Hf O Zr O O O O Al O Zr O Al O O O Zr O O Zr O Zr O O Zr", "tags": "11001001010010001110111011101010100111100110100101100101011000010011101021212121212121112222221211111221222211121111211111121122221122221221212211111111111111111111111", "positions_angstrom": [[1.742, 4.72, 11.785], [4.553, 8.698, 9.94], [0.344, 5.976, 6.266], [9.718, 9.804, 5.454], [3.8, 4.405, 10.272], [4.152, 6.838, 7.952], [7.251, 0.693, 5.338], [7.382, 4.93, 11.609], [0.529, 8.757, 7.573], [5.51, 1.172, 11.652], [0.458, 9.596, 8.945], [3.5, 6.407, 6.526], [3.634, 6.403, 14.106], [6.832, 5.11, 6.816], [0.654, 3.058, 7.997], [5.507, 4.121, 6.684], [6.933, 10.061, 9.822], [9.647, 8.472, 11.353], [7.865, 5.762, 9.171], [6.113, 8.684, 7.958], [2.964, 2.264, 8.703], [4.22, 3.066, 9.396], [7.661, 6.245, 10.726], [4.323, 5.068, 6.069], [2.782, 9.435, 12.308], [2.089, 8.416, 11.267], [4.466, 7.734, 14.52], [5.189, 3.599, 8.192], [1.382, 2.018, 8.94], [5.562, 2.706, 5.812], [4.328, 2.256, 15.453], [8.28, 10.356, 7.542], [6.95, 1.849, 11.79], [6.818, 10.139, 8.225], [4.544, 0.043, 5.422], [3.15, 5.464, 11.355], [5.434, 1.7, 14.394], [9.104, 1.54, 13.624], [9.698, 9.118, 9.86], [5.759, 1.071, 5.976], [3.595, 9.379, 7.573], [6.615, 7.523, 10.872], [4.818, 1.896, 10.368], [9.48, 6.137, 7.195], [1.71, 1.655, 15.435], [8.721, 3.647, 7.546], [3.735, 7.748, 5.564], [1.742, 9.198, 9.875], [0.486, 8.895, 5.939], [1.076, 2.389, 10.46], [9.0, 6.97, 11.351], [1.92, 6.02, 6.743], [4.563, 8.34, 8.377], [0.535, 10.364, 13.734], [1.916, 9.595, 5.494], [4.082, 5.735, 12.644], [0.292, 7.362, 5.369], [5.982, 9.005, 10.675], [9.408, 10.42, 13.673], [8.717, 0.44, 6.07], [3.476, 9.358, 5.944], [0.119, 4.393, 5.787], [10.071, 3.192, 6.781], [1.056, 3.232, 11.812], [9.642, 1.796, 6.069], [0.574, 0.648, 8.569], [5.594, 10.038, 11.844], [8.95, 9.544, 12.341], [4.553, 1.468, 12.99], [8.234, 5.179, 7.683], [9.578, 6.994, 15.114], [5.866, 0.78, 7.572], [6.75, 5.982, 21.948], [5.991, 0.266, 14.871], [5.002, 7.095, 21.657], [8.366, 4.331, 16.103], [6.749, 4.609, 23.42], [4.801, 4.08, 19.478], [1.503, 3.318, 23.048], [5.083, 10.536, 17.549], [3.252, 4.609, 23.419], [6.63, 0.388, 19.805], [8.502, 8.568, 23.044], [5.076, 9.163, 15.768], [1.504, 9.824, 21.462], [1.371, 0.205, 17.681], [8.442, 4.417, 19.463], [10.241, 8.398, 19.702], [3.25, 5.982, 21.946], [3.251, 9.859, 23.42], [10.251, 0.735, 21.944], [10.251, 4.612, 23.421], [3.252, 2.168, 23.475], [6.752, 7.418, 23.473], [4.875, 9.459, 19.367], [1.503, 4.573, 21.464], [1.565, 9.561, 19.369], [10.211, 5.681, 19.868], [3.166, 3.196, 19.944], [4.907, 5.274, 17.832], [8.904, 5.444, 17.704], [8.5, 4.573, 21.466], [8.502, 3.318, 23.048], [10.293, 0.448, 19.757], [10.252, 2.17, 23.472], [3.25, 7.418, 23.471], [5.002, 1.847, 21.658], [10.252, 7.421, 23.472], [9.72, 2.726, 16.363], [3.254, 8.316, 19.76], [7.049, 2.975, 16.726], [8.5, 9.823, 21.46], [8.433, 0.653, 17.927], [6.403, 3.006, 14.176], [8.808, 4.438, 14.214], [10.067, 3.168, 19.246], [8.501, 7.098, 21.657], [3.347, 5.714, 19.805], [6.839, 5.764, 19.645], [6.541, 1.546, 18.101], [4.547, 7.835, 17.642], [6.822, 3.115, 19.409], [10.402, 1.611, 17.992], [6.751, 0.732, 21.948], [1.708, 2.268, 12.942], [3.292, 0.342, 19.64], [10.251, 9.861, 23.414], [1.502, 8.568, 23.044], [5.001, 9.82, 21.463], [1.503, 1.85, 21.657], [8.527, 9.554, 19.259], [1.547, 4.168, 19.345], [5.002, 4.571, 21.462], [6.752, 2.168, 23.474], [6.752, 9.859, 23.419], [5.002, 8.566, 23.047], [4.674, 2.665, 17.858], [8.501, 1.849, 21.657], [3.251, 0.733, 21.948], [10.448, 6.963, 18.278], [1.501, 7.098, 21.656], [6.339, 6.802, 17.789], [10.25, 5.984, 21.948], [5.002, 3.317, 23.046], [3.919, 5.216, 15.166], [3.04, 1.344, 17.046], [9.05, 8.315, 17.546], [1.706, 2.711, 17.861], [3.319, 10.207, 15.455], [6.716, 5.497, 16.121], [3.0, 6.971, 18.505], [1.623, 8.064, 17.946], [5.17, 4.091, 16.173], [6.825, 8.146, 16.208], [8.572, 8.299, 15.84], [2.044, 6.773, 13.959], [2.716, 6.953, 10.847], [8.796, 9.752, 14.971], [7.956, 3.305, 12.7], [1.636, 5.666, 18.004], [10.063, 3.594, 12.289], [0.213, 6.039, 13.818], [6.754, 8.431, 19.083], [2.425, 0.354, 13.748], [0.608, 8.028, 11.924], [0.842, 4.522, 14.788], [0.243, 2.664, 14.574]]}, "run_times": ["melt and quench of 2 cells with the learned potential PET-MAD, 64 runs (167 atoms): 2,811 to 7,148 s each on 4 vCPUs (AMD EPYC, Intel Xeon).", "r²SCAN relaxation, 128 runs (167 atoms): 130 to 963 s each on 16 vCPUs (AMD EPYC, Intel Xeon).", "HSE06 single point, 4 runs (167 atoms): 444 to 1,041 s each on 16 vCPUs (AMD EPYC, Intel Xeon)."]}